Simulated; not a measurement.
{"formula": "MgSiO3", "space_group": "R-3", "property": "point defect", "of": {"defect": "Al on Si's site"}, "method": {"name": "HSE06 supercell at one k-point, with the atoms held where r²SCAN left them after a search in PBEsol, and corrected for its size", "program": "VASP 6.6.1, with our DFT code for the band gap and the permittivities, and pydefect 0.10.1 for the correction", "known_error": "Only two deep acceptors' levels were checked, which were 0.06 and 0.13 eV deeper than measured; it binds localised holes less deeply than our study in r²SCAN, by up to 2 eV in the widest gaps."}, "notes": ["Charges from +1 to −1 were calculated, in a supercell of 80 atoms whose images lie 9.5 Å apart. There, at one mean-value k-point, away from Γ, VASP relaxed eleven defect structures with PBEsol, and then, with r²SCAN, the best at each charge that the defect held. A relaxation stops, often at its first step in the second functional, once it is predicted to gain under 4 meV more in the first or 8 meV in the second, and that gain is counted. One that runs out of steps may have up to 50 meV left. The size correction (after Kumagai and Oba) uses a static permittivity of 9.2 to 9.3 by axis.", "Only the nearest neighbours are listed, so longer bonds may be left out.", "The remaining notes are on the crystal's structure and ground state.", "The gap in r²SCAN is typically 20 to 30% too narrow, by our tests."], "caution": "Some of these results are doubtful; see the notes after them.", "structure": {"cell": {"a": 4.731, "c": 13.562}, "sites": [["Mg", "6c", 0, 0, 0.1404], ["Si", "6c", 0, 0, 0.3422], ["O", "18f", 0.0113, 0.3807, 0.9264]], "relaxed_in": "r²SCAN", "starting_structure": "a calculated one from the Materials Project"}, "values": {"host_band_gap_eV": 8.13, "stable_charges": [0, -1], "further_charges_may_be_stable": true, "transition_levels": [{"charges": "0/-1", "above_valence_band_eV": 0.98, "below_conduction_band_eV": 7.16}]}, "ground_state": {"method": "r²SCAN", "program": "our DFT code", "energy_above_hull_meV_per_atom": 109, "magnetic_order": "none"}, "notes_on_the_results": {"notes": ["VASP then ran HSE06 on two of the defect's structures and on the perfect cell, with the atoms held. Those are the states that were stable in r²SCAN or might become so, and the hybrid hasn't tested any other charge. The valence-band top is the perfect cell's highest level, moved by r²SCAN's step from its k-point to the true top, and the gap of 8.1 eV is HSE06's by our DFT code.", "As the Fermi level rises through the gap, the defect's charge goes from 0 to −1. (0/−1) lies 0.98 eV above the valence-band top and 7.16 eV below the conduction-band bottom. No positive state was found to be stable in the gap (but no starting structure put a second hole into the first one's distortion).", "Counting from the valence-band top, the study from r²SCAN's energies, in the same gap, has (0/−1) at 1.84 eV. That study's energy at a charge of 0 isn't plain r²SCAN's, whose self-interaction tends to spread a carrier. The trapped hole's energy is taken from its orbital, as calculated in the same structure without that carrier.", "At a charge of −1, it has 6 O at 1.84 to 1.92 Å, where Si had 6 O at 1.76 to 1.83 Å. At a charge of 0, with one unpaired electron and 65% of the atoms' spin on one O, it has 5 O at 1.77 to 1.89 Å, where Si had 6 O at 1.76 to 1.83 Å (of which 1 O is now 2.25 Å away).", "With self-interaction taken out, the study in r²SCAN traps a hole 1.84 eV from the valence-band top, at a charge of 0. Methods can differ by half an eV or more on such a carrier, even on one structure.", "HSE06 often makes so wide a gap too narrow, by a few tenths of an eV or, in the widest, by over 2 eV, so levels may lie further from one edge or both than is given, and one just inside the true gap may be missed.", "The remaining notes are on the crystal's structure and ground state.", "The crystal lies 109 meV per atom above another structure of this formula, a measured one (COD 1548551) in space group P2_1/c."]}, "run_times": {"this_property": ["Our DFT code, r²SCAN single point (10 atoms, 100 k-points): 5 s on 4 vCPUs (AMD EPYC).", "Our DFT code, HSE06 single point with band energies (10 atoms, 4×4×4 k-mesh, bands at 1 k-point): 11 s on 16 vCPUs (AMD EPYC).", "Our DFT code, r²SCAN single point with band energies (10 atoms, 6×6×6 k-mesh, bands at 4 k-points): 7 s on 4 vCPUs (AMD EPYC).", "Our DFT code, r²SCAN DFPT Γ-point phonons, permittivity and Born charges with their ground state (10 atoms, 100 k-points, further k-points of its own for the field's response): 11 s on 16 vCPUs (AMD EPYC).", "pydefect, finite-size charge corrections, 20 runs: 2 to 3 s each on 4 vCPUs (AMD EPYC), summing to 46 s.", "Its runs, timed or not, include those on the perfect crystal, and the semilocal search for the defect's structures."]}}